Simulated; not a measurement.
{"formula": "Nb9Co4Ge", "space_group": "I4/mcm", "property": "altermagnetism and spin splitting", "method": {"name": "r²SCAN", "program": "The DFT code and BoltzTraP2 26.3.1", "known_error": "Its classing of a given order agreed with a second analysis for all 137 antiferromagnets in our tests, and r²SCAN overstated the largest splitting by 40% in the one metal that we set against photoemission (Yang et al., arXiv:2405.12575)."}, "notes": ["A mean splitting is over a k-mesh with points where symmetry allows no splitting, which in our tests made it typically 5% too low, and can hide most of a small one.", "The remaining notes are on the crystal's structure and ground state.", "r²SCAN puts the magnetic metals Cr, Fe and Co too low in energy beside many of their compounds, so one that has been made can seem unstable, most of all where that element is among its competing phases.", "r²SCAN can give a metal moments that are too large, or that the real one lacks, and can choose the wrong order."], "caution": "The crystal's structure or ground state is in some doubt; see the notes after the results.", "structure": {"cell": {"a": 13.106, "c": 5.078}, "sites": [["Nb", "4b", 0, 0.5, 0.25], ["Nb", "16k", 0.0691, 0.2949, 0], ["Nb", "16k", 0.0863, 0.8339, 0], ["Co", "8e", 0.25, 0.25, 0.25], ["Co", "8h", 0.1325, 0.6325, 0], ["Ge", "4a", 0, 0, 0.25]], "relaxed_in": "r²SCAN", "starting_structure": "a calculated one from the Materials Project"}, "values": {"is_altermagnet": true, "largest_spin_moment_within_a_sphere_μB": 1.31, "wave_type": "d", "mean_splitting_in_the_top_1_eV_of_filled_states_eV": 0.023, "mean_splitting_in_the_bottom_1_eV_of_empty_states_eV": 0.026, "largest_splitting_in_those_filled_states_eV": 0.155, "largest_spin_polarisation_of_a_current_percent": 10, "is_clearly_below_other_sorts_of_order": false, "best_other_order_less_best_altermagnet_meV_per_magnetic_atom": 1.5}, "ground_state": {"method": "r²SCAN", "program": "dft", "energy_above_hull_meV_per_atom": 39, "magnetic_order": "antiferromagnetic", "kind_of_order_is_decided_in_this_method": false}, "notes_on_the_results": {"notes": ["In the calculated order, spins are opposed in half of the Co1–Co2 pairs at 2.52 Å and in all of the Co1–Co1 pairs at 2.54 Å. An element's sites are numbered as they come in the structure. The real crystal's pattern can be another.", "It is an altermagnet, of d-wave type. No translation or inversion takes one spin's atoms to the other's, but a twofold rotation does. So the two spins' bands are split, with a sign that changes across two surfaces through Γ. Of the orders that were searched, the best that isn't an altermagnet lies within 4 meV per Co of it, which is too close to rank. An order that alternates from cell to cell is no altermagnet. For each of the 4 distinct ways to double the cell, the one that is most like this order was also run, with no atom moved from this order's own relaxed structure. The lowest of those, which alternates across the (100) planes, lies within 4 meV per Co of it, which is too close to rank. The energy that is given for the best other order counts the lowest of the doubled cells too.", "The splittings leave out spin–orbit coupling, and are between each band and the same band of the other spin at its k-point. The largest splitting found in the top 1 eV of the filled states is 0.15 eV, between −0.84 and −0.68 eV from the Fermi level, at a point near k = (0.5, 0.25, 0.5). Bands are paired in order of energy, which understates a splitting where they cross. By BoltzTraP2, at 300 K and with one relaxation time for both spins, a current is polarised by up to 10%, one way along [1 0 3] and the other way along [1 0 −3]. Here k is in the reciprocal axes of the conventional cell.", "The remaining notes are on the crystal's structure and ground state.", "The magnetic order is undecided, since the lowest states are too close to rank with confidence.", "In its magnetic order, a distortion shifts atoms by up to 0.01 Å, which is averaged out in the structure that is given."]}, "run_times": {"this_property": ["BoltzTraP2, band interpolation and Boltzmann transport for one spin (28 atoms, 18 bands, 186 irreducible k-points): 3 s on 16 vCPUs (AMD EPYC).", "r²SCAN single point, 5 runs (spin-polarised): from 96 s (28 atoms, 96 k-points) to 7.4 min (56 atoms, 48 k-points) on 16 vCPUs (AMD EPYC), summing to 23 min.", "Together these used 6.0 vCPU-hours."]}}